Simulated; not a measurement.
{"formula": "Ge2Se3S", "space_group": "Cm", "property": "spontaneous polarisation and its reversal", "method": {"name": "r²SCAN+rVV10, with a search for a non-polar structure from which the Berry phase could be followed, at 0 K", "program": "The DFT code, with our own scripts for that search", "known_error": "The error of these figures isn't known, since our tests against measurement counted no such run."}, "notes": ["Of three far references that were found, DFT was given only the two that a learned potential, PET-OMat, chose after relaxing each itself. No value here is the potential's.", "References were sought only in the crystal's primitive cell. An antipolar order that needs a larger cell wasn't tried, and could lie far lower, even below the crystal.", "The search can miss a real ferroelectric, as in our tests it did NaNO₂, which reverses by turning its groups.", "The remaining notes are on the crystal's structure and ground state.", "The gap in r²SCAN+rVV10 is typically 20 to 30% too narrow, by our tests."], "caution": "Some of these results are doubtful; see the notes after them.", "structure": {"cell": {"a": 10.997, "b": 6.062, "c": 6.196, "beta": 124.58}, "sites": [["Ge", "4b", 0, 0.2476, 0], ["Se", "2a", 0.1346, 0, 0.355], ["Se", "2a", 0.3659, 0, 0.081], ["Se", "2a", 0.6286, 0, 0.9065], ["S", "2a", 0.8751, 0, 0.6771]], "relaxed_in": "r²SCAN+rVV10", "starting_structure": "a calculated one from the Open Quantum Materials Database"}, "values": {"spontaneous_polarisation_μC_per_cm2": null, "switching_barrier_upper_bound_meV_per_atom": null, "polar_well_depth_upper_bound_meV_per_atom": null, "ideal_switching_field_upper_bound_MV_per_cm": null}, "ground_state": {"method": "r²SCAN+rVV10", "program": "dft", "energy_above_hull_meV_per_atom": 43, "magnetic_order": "none"}, "notes_on_the_results": {"notes": ["This run failed a check, so its figures are only in these notes, as calculated, and aren't given as values. The non-polar structure that was found is so distant that, without a firm path to it, it says little of the polar well.", "No polarisation or barrier is given. The reference is a non-polar structure halfway to the reversed crystal, but it has no gap, or one under 0.15 eV, in r²SCAN+rVV10 (whose gaps are usually too narrow). Each atom is taken straight to a nearby place of its kind in the reversed copy, so routes on which a group turns far, and most on which layers slide, aren't tried.", "Relaxed with its symmetry held, the reference has space group C2/m, and came out 358 meV per atom above the crystal.", "With its own axes and origin, it has a = 8.471 Å, b = 6.929 Å, c = 5.414 Å and beta = 125.67°, with Ge at 4e (0.25, 0.25, 0), Se at 2c (0, 0, 0.5), Se at 4i (0.2683, 0, 0.3966) and S at 2b (0, 0.5, 0).", "Another reference, in space group C2/m, lies 406 meV per atom above the crystal. It gives no polarisation, since it has no gap, or one under 0.15 eV, in r²SCAN+rVV10 (whose gaps are usually too narrow).", "The reference lies so high that it says little of how firmly the crystal is polar, and no depth is given for the polar well.", "The search found only far references, which take a large shear, or a shift of over 1.2 Å for some atom or 0.56 Å as a root mean square. A real crystal may well not switch by so long a route."]}, "run_times": {"this_property": ["The learned potential PET-OMat, screening of polarisation-switching paths (6 atoms, 3 paths): 17 s on 4 vCPUs (AMD EPYC).", "r²SCAN+rVV10 relaxation, 2 runs (6 atoms, 60 k-points): 24 s (16 steps) and 31 s (14 steps) on 4 vCPUs (AMD EPYC).", "r²SCAN+rVV10 relaxation, 3 runs (6 atoms): from 13 s (7×7×7 k-mesh, 7 steps) to 21 s (9×9×9 k-mesh, 7 steps) on 16 vCPUs (AMD EPYC), summing to 52 s.", "r²SCAN+rVV10 single point, 2 runs (6 atoms, 9×9×9 k-mesh): 9 s each on 16 vCPUs (AMD EPYC).", "Together these used 23 vCPU-minutes."]}}